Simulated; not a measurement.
{"formula": "Hf2TiRh4As4", "space_group": "Pm", "property": "electric field gradients and quadrupole couplings", "method": {"name": "r²SCAN", "program": "dft", "known_error": "In our tests on 74 crystals, 83 quadrupole couplings of various elements lay typically 10% from the measured ones, and within 25% four times in five, though small ones can be far off."}, "notes": ["The gradients are for atoms at rest. Vzz is the tensor's principal value of largest size. A coupling is the size of eQVzz/h, for the isotope's tabulated quadrupole moment Q (Stone, IAEA, INDC(NDS)-0833, 2021). A site's number counts its element's sites in the structure's order.", "Spin–orbit coupling is left out, which can move the gradients at and beside Hf. In our tests it moved some heavy elements' by next to nothing, and Bi's in Bi₂Se₃ by over half."], "caution": "Some of these results are doubtful; see the notes after them.", "structure": {"cell": {"a": 6.313, "b": 3.919, "c": 7.469, "beta": 90.37}, "sites": [["Hf", "1a", 0, 0, 0], ["Hf", "1b", 0.0696, 0.5, 0.6256], ["Ti", "1a", 0.511, 0, 0.1437], ["Rh", "1a", 0.3766, 0, 0.7595], ["Rh", "1a", 0.9077, 0, 0.3729], ["Rh", "1b", 0.1925, 0.5, 0.255], ["Rh", "1b", 0.7132, 0.5, 0.8869], ["As", "1a", 0.308, 0, 0.4371], ["As", "1a", 0.7571, 0, 0.6781], ["As", "1b", 0.3175, 0.5, 0.9471], ["As", "1b", 0.7747, 0.5, 0.2201]], "relaxed_in": "r²SCAN", "starting_structure": "a calculated one from the Open Quantum Materials Database"}, "values": {"sites": {"Hf1": {"Vzz_1e21_V_per_m2": -10.6, "asymmetry": 0.09, "isotope": "177Hf", "quadrupole_coupling_size_MHz": 866, "highest_NQR_line_MHz": 185}, "Hf2": {"Vzz_1e21_V_per_m2": 12.9, "asymmetry": 0.96, "isotope": "177Hf", "quadrupole_coupling_size_MHz": 1054, "highest_NQR_line_MHz": 203}, "Ti": {"Vzz_1e21_V_per_m2": -2.5, "asymmetry": 0.4, "isotope": "49Ti", "quadrupole_coupling_size_MHz": 14.9, "highest_NQR_line_MHz": 3.15}, "Rh1": {"Vzz_1e21_V_per_m2": -4.26, "asymmetry": 0.56}, "Rh2": {"Vzz_1e21_V_per_m2": 4.76, "asymmetry": 0.57}, "Rh3": {"Vzz_1e21_V_per_m2": 4.41, "asymmetry": 0.14}, "Rh4": {"Vzz_1e21_V_per_m2": -1.77, "asymmetry": 0.97}, "As1": {"Vzz_1e21_V_per_m2": -11.6, "asymmetry": 0.47, "Vzz_axis": "towards a neighbouring Ti", "isotope": "75As", "quadrupole_coupling_size_MHz": 87.5, "highest_NQR_line_MHz": 45.3}, "As2": {"Vzz_1e21_V_per_m2": -4.62, "asymmetry": 0.32, "Vzz_axis": "at 23° to its shortest bond (to Rh)", "isotope": "75As", "quadrupole_coupling_size_MHz": 34.8, "highest_NQR_line_MHz": 17.7}, "As3": {"Vzz_1e21_V_per_m2": -1.38, "asymmetry": 0.18, "Vzz_axis": "at 23° to its shortest bond (to Rh)", "isotope": "75As", "quadrupole_coupling_size_MHz": 10.4, "highest_NQR_line_MHz": 5.22}, "As4": {"Vzz_1e21_V_per_m2": -9.18, "asymmetry": 0.82, "Vzz_axis": "along b", "isotope": "75As", "quadrupole_coupling_size_MHz": 69.0, "highest_NQR_line_MHz": 38.2}}}, "ground_state": {"method": "r²SCAN", "program": "dft", "energy_above_hull_meV_per_atom": 87, "magnetic_order": "none"}, "notes_on_the_results": {"notes": ["By Löwdin's projections, As1's p orbital along the axis of Vzz holds 1.29 electrons, and the two across it 1.16 each on average; As2's p orbital along the axis of Vzz holds 1.26 electrons, and the two across it 1.20 each on average; As4's p orbital along the axis of Vzz holds 1.29 electrons, and the two across it 1.19 each on average. These counts move charge from anions to cations, so they compare only between sites with like neighbours, and to about 0.03 electron. In our tests an imbalance of under 0.2 electron followed the gradient poorly.", "At Hf1, Hf2, Ti, Rh1, Rh2, Rh3 and Rh4, a coarser mesh of k-points may change the gradient by up to a quarter, or by 0.04 × 10²¹ V/m² where it is small.", "Where the asymmetry is near 1, Vzz's sign and axis say little."]}, "run_times": {"this_property": ["r²SCAN single point with electric field gradients, 2 runs (11 atoms): 39 s (480 k-points) and 1.7 min (960 k-points) on 16 vCPUs (Intel Xeon).", "r²SCAN single point (11 atoms, 480 k-points): 49 s on 16 vCPUs (Intel Xeon).", "Together these used 51 vCPU-minutes."]}}